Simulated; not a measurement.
{"formula": "Sc4Pd3Ga", "space_group": "R-3m", "property": "optical response and colour of a metal", "method": {"name": "r²SCAN", "program": "dft", "known_error": "In our tests on 21 metals, its reflectance near 633 nm missed the measured one by 4 percentage points in the median, but by 19 to 28 in copper, TiN and AuAl₂, and in an earlier test by 38 in VN."}, "notes": ["The spectrum is that of independent particles, without local fields or spin–orbit coupling. The free electrons' damping isn't calculated, but taken as 0.1 eV. The transitions between bands are smeared by 0.1 eV, and their lifetimes, which would smooth peaks and dips, are left out.", "A reflectance is a flat surface's at normal incidence, and the colour is that of its mirror reflection in daylight. They and ε are means over polarisations. The film is free-standing and has that mean ε, and the sunlight is AM1.5G. The sphere is far smaller than the wavelength, and a value for a range is a mean over photon energy. The dip is the lowest clear local minimum from 390 to 750 nm, and its place is only rough.", "The lowest plasmon is taken as the first energy at which ε₁ rises through zero with an ε₂ under 2, or under 5 if that zero is sharp. The strongest peak of energy loss can lie far higher. Over 8 eV ε₁ often grazes zero, so the plasmon can be many eV wide, and another zero could have counted. Its energy hasn't been tested against measurement."], "values": {"unscreened_plasma_energy_of_free_electrons_eV": 4.49, "least_unscreened_plasma_energy_over_polarisations_eV": 3.99, "polarisation_of_plasmon_and_onset": "across c", "lowest_plasmon_eV": 12.66, "interband_onset_eV": null, "reflectance_percent": {"450 nm": 27, "550 nm": 38, "633 nm": 48, "650 nm": 50}, "permittivity_at_633_nm": {"ε1": -3.0, "ε2": 7.7}, "dip_in_reflectance": {"wavelength_nm": 440, "reflectance_percent": 27}, "interband_ε2": {"0.5 eV": 117, "0.75 eV": 42, "1 eV": 19, "1.25 eV": 11, "1.5 eV": 8.0, "2 eV": 7.4, "3 eV": 6.5, "5 eV": 13}, "plasmonic_quality_−ε1/ε2_at_633_nm": 0.39, "colour_CIELAB": {"L*": 69, "a*": 6, "b*": 14, "C*": 15}, "sunlight_absorbed_by_an_opaque_piece_percent": 41, "daylight_through_a_10_nm_film_percent": 51, "width_of_hyperbolic_range_eV": 0.0, "absorption_of_a_small_sphere_in_water_um2_per_um3": {"400 to 700 nm": 26, "700 to 1350 nm": 8.2}, "mean_interband_ε2_from_800_to_2500_nm": 31}, "structure": {"cell": {"a": 4.678, "c": 22.955}, "sites": [["Sc", "6c", 0, 0, 0.1224], ["Sc", "6c", 0, 0, 0.3732], ["Pd", "3a", 0, 0, 0], ["Pd", "6c", 0, 0, 0.2458], ["Ga", "3b", 0, 0, 0.5]], "relaxed_in": "r²SCAN", "starting_structure": "a calculated one from the Alexandria database"}, "ground_state": {"method": "r²SCAN", "program": "dft", "energy_above_hull_meV_per_atom": 1, "magnetic_order": "none"}, "notes_on_the_results": {"notes": ["The free electrons' plasma energy is 4.49 eV (4.7 across c and 4.0 along c). The plasmon is given for light polarised across c, where the crystal conducts best. That polarisation's ε₁ first rises through zero at 2.31 eV, but with an ε₂ of 6.2 that is too damped to count as a plasmon. The lowest zero that is sharp, or has little loss, is the plasmon at 12.66 eV.", "Up to 8 eV, the mean ε₂ of the transitions between bands has a local peak of 15 at 4.6 eV. For light polarised across c, the ε₂ of the transitions between bands is already over 1 at 0.3 eV, the lowest energy that is looked at, so no onset is given. A clear window, in which it stays under 1 just above the plasmon, is looked for only where the plasmon lies under 5 eV.", "At 633 nm, depending on the polarisation, it reflects 49% across c and 47% along c, a contrast of 2 points.", "Between 0.5 and 5 eV, a small sphere of it in water absorbs with its most prominent peak at 2.16 eV, where its cross-section for each volume is 30 μm² per μm³ and ε is −1.3 + 6.4i. By 5 eV that cross-section has risen further, to 40. The sphere's plasmon needs ε₁ near −3.5 and a small ε₂.", "From 2.32 eV to 2.38 eV, ε₁ is negative for one polarisation and positive for another. But to count as hyperbolic it has to be larger in size than ε₂ in both, and no such range is 0.05 eV wide. Within that stretch it comes nearest at 2.34 eV, where ε is 0.20 + 6.2i across c and −0.23 + 7.7i along c."]}, "run_times": {"this_property": ["r²SCAN single point with independent-particle optics (8 atoms, 500 k-points, 135 bands, k·p interpolation between the k-points): 86 s on 4 vCPUs (AMD EPYC)."]}}